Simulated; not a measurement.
{"formula": "PbAlO(BO3)", "space_group": "Pnma", "property": "Seebeck coefficient against doping and temperature", "of": {"carriers": "electrons"}, "method": {"name": "Boltzmann equation at a constant relaxation time, on HSE06's bands with spin–orbit coupling, as our own script fitted them to its levels and r²SCAN's", "program": "The DFT code and BoltzTraP2 26.3.1", "known_error": "In our only tests with gaps over 1 eV in r²SCAN, on three oxides and TiCoSb, whose gaps reach 2.2 eV, it fell short of all 14 measured coefficients, typically by a third. Our checks add no k-points between the lines that a note describes, so a value can occasionally be off by several times what they show, above all where many bands cross near an edge, as in a supercell."}, "notes": ["Each mass is that of one parabolic band with as many electrons and the same conductivity or Seebeck coefficient.", "The values without an axis are for grains of all orientations side by side.", "While one sign of carrier conducts, the coefficient depends on how the relaxation time changes with energy, and not on its length. The second set of values has scattering in proportion to the density of states, which in doped crystals missed measurements by more, nearly always falling short, and sometimes had the wrong sign.", "The highest power factor is sought among the dopings of 10¹⁷ to 10²¹ per cm³ that give the coefficient the carriers' own sign, and leave the Fermi level within 0.5 eV of the gap.", "Doping only moves the Fermi level in the static crystal's bands, which is crude at 10²¹ per cm³. Phonon drag and polarons are left out, and whether the crystal can be so doped or so heated isn't calculated.", "The remaining notes are on the crystal's structure and ground state.", "The gap in r²SCAN is typically 20 to 30% too narrow, by our tests.", "With spin–orbit coupling a gap in r²SCAN is usually too narrow, so it needn't be nearer the real one than the gap without."], "values": {"net_doping_per_cm3": [1e+18, 1e+19, 1e+20, 1e+21], "seebeck_coefficient_microvolt_per_K": {"300 K": [-633, -435, -240, -70], "600 K": [-704, -506, -308, -119], "900 K": [-742, -544, -346, -152]}, "seebeck_coefficient_with_scattering_by_density_of_states_microvolt_per_K": {"300 K": [-598, -400, -210, -57], "600 K": [-681, -482, -286, -105], "900 K": [-724, -526, -329, -140]}, "seebeck_coefficient_by_axis_microvolt_per_K": {"a": {"300 K": [-640, -442, -247, -74], "600 K": [-707, -509, -311, -118], "900 K": [-739, -541, -342, -144]}, "b": {"300 K": [-631, -433, -238, -75], "600 K": [-707, -509, -312, -126], "900 K": [-746, -548, -350, -156]}, "c": {"300 K": [-631, -433, -239, -54], "600 K": [-692, -494, -296, -102], "900 K": [-734, -536, -338, -149]}}, "conductivity_over_relaxation_time_1e18_per_ohm_m_s": {"300 K": [0.024, 0.24, 2.4, 20], "600 K": [0.021, 0.21, 2.1, 18], "900 K": [0.019, 0.19, 1.9, 17]}, "conductivity_over_relaxation_time_by_axis_1e18_per_ohm_m_s": {"a": {"300 K": [0.014, 0.14, 1.4, 13], "600 K": [0.013, 0.13, 1.3, 12], "900 K": [0.012, 0.12, 1.2, 11]}, "b": {"300 K": [0.04, 0.4, 3.9, 33], "600 K": [0.035, 0.35, 3.5, 32], "900 K": [0.032, 0.32, 3.2, 30]}, "c": {"300 K": [0.017, 0.17, 1.7, 14], "600 K": [0.014, 0.14, 1.4, 12], "900 K": [0.012, 0.12, 1.2, 10]}}, "fermi_level_above_the_conduction_band_bottom_eV": {"300 K": [-0.13, -0.07, -0.01, 0.11], "600 K": [-0.31, -0.19, -0.07, 0.09], "900 K": [-0.51, -0.33, -0.15, 0.07]}, "conductivity_mass_in_electron_masses": {"300 K": [1.2, 1.2, 1.2, 1.4], "600 K": [1.3, 1.3, 1.4, 1.5], "900 K": [1.5, 1.5, 1.5, 1.6]}, "seebeck_mass_in_electron_masses": {"300 K": [2.9, 2.9, 2.9, 2.4], "600 K": [2.6, 2.5, 2.5, 2.2], "900 K": [2.3, 2.3, 2.3, 2.1]}, "highest_power_factor_over_relaxation_time_1e10_W_per_m_K2_s": {"300 K": 16, "600 K": 30, "900 K": 41}, "doping_at_that_power_factor_per_cm3": {"300 K": 3e+20, "600 K": 5e+20, "900 K": 7e+20}, "seebeck_coefficient_at_that_power_factor_microvolt_per_K": {"300 K": -164, "600 K": -173, "900 K": -177}, "gap_of_these_bands_eV": 3.86}, "structure": {"cell": {"a": 7.026, "b": 5.747, "c": 8.044}, "sites": [["Pb", "4c", 0.0688, 0.25, 0.362], ["Al", "4a", 0, 0, 0], ["B", "4c", 0.271, 0.25, 0.7571], ["O", "4c", 0.1642, 0.25, 0.9005], ["O", "4c", 0.4022, 0.25, 0.3888], ["O", "8d", 0.1729, 0.5437, 0.1842]], "relaxed_in": "r²SCAN", "starting_structure": "a measured one from the Crystallography Open Database"}, "ground_state": {"method": "r²SCAN", "program": "dft", "energy_above_hull_meV_per_atom": 0, "magnetic_order": "none"}, "notes_on_the_results": {"notes": ["The bands are r²SCAN's, corrected by a fit to HSE06's own levels at 36 k-points. Near the edges the fit misses a point that is left out of it by about 1 meV, on average.", "The bands have a gap of 3.86 eV, against a gap of 3.24 eV in r²SCAN with spin–orbit coupling.", "Within 0.3 eV of their bottom, the conduction bands have minima at a point near k = (0, 0.21, 0.23) (4 valleys). Here k is in the reciprocal axes of the conventional cell. Valleys with a barrier of under 15 meV between them count as one. Where two bands cross, the interpolation can make the crossing look like a valley.", "The sums count the calculated bands' states within 1.2 eV of the band edges, with BoltzTraP2's limit on the Fermi function's argument (fd._FD_XMAX) set to 60. For the second set, our script finds the mean squared velocity at each energy in bins of 0.005 meV, on up to eight randomly shifted k-meshes.", "BoltzTraP2 interpolated the bands from 594 k-points that symmetry leaves distinct, and misses further points near the edges by about 1 meV. The crystal's lattice planes lie up to 8.0 Å apart, so each k-point near a band edge was put on a line of 12 across the zone, at right angles to those planes. As a check, the sums were repeated with lines of half as many, and with a Fourier series that is smoother from one line to the next, each time with other random shifts. That changes the given tables of Seebeck coefficients and conductivities by 1% or less, with a coefficient's size taken as at least 86 μV/K and at most 500."]}, "run_times": {"this_property": ["r²SCAN+SOC single point with band energies, 7 runs (28 atoms, 36 k-points): from 15 s (bands at 6 k-points) to 59 s (bands at 77 k-points) on 16 vCPUs (AMD EPYC), summing to 4.1 min.", "Gaussian-process model of a hybrid's correction to the bands, 3 runs: 1 s each on 4 vCPUs (Intel Xeon), summing to 3 s.", "HSE06+SOC single point with band energies, 3 runs (28 atoms, 12 k-points, light settings): from 63 s (bands at 9 k-points) to 79 s (bands at 12 k-points) on 32 vCPUs (AMD EPYC), summing to 3.6 min.", "r²SCAN+SOC single point with band energies, 4 runs (28 atoms, 36 k-points): from 41 s to 2.2 min (both of those: bands at 74 k-points) on 16 vCPUs (Intel Xeon), summing to 6.3 min.", "BoltzTraP2, band interpolation and Boltzmann transport, 3 runs (28 atoms, 8 bands): from 17 s to 18 s (both of those: 594 irreducible k-points) on 4 vCPUs (Intel Xeon), summing to 53 s.", "BoltzTraP2, band interpolation and search for valleys (28 atoms, 8 bands, 303 irreducible k-points): 3 s on 4 vCPUs (Intel Xeon).", "Together these used 4.8 vCPU-hours."]}}